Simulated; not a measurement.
{"formula": "Ca6PtP2", "space_group": "P-62m", "property": "Bader charges", "method": {"name": "r²SCAN+rVV10, with Bader's analysis of the density", "program": "our DFT code", "known_error": "In our tests on over 100 crystals, our DFT code's and VASP's mean charges of an element differed by 0.01 e in the median, and by about 0.3 e at most, in perchlorates, where our DFT code's match a calculation with all the electrons."}, "notes": ["Sites are numbered by element in the order of the structure's list, and are given only where an element's atoms differ by 0.05 e or more.", "A Bader charge is not an oxidation state: in a salt it's usually smaller, and in an alloy it also counts how the atoms share the space.", "Our own script averages the atoms' charges, and gives any maximum of the density on a bond between two like atoms of a non-metal or metalloid to those atoms.", "Electrons between the atoms, as in an electride, count as an atom's unless the density has a maximum there.", "The values leave out spin–orbit coupling."], "caution": "The crystal's structure or ground state is in some doubt; see the notes after the results.", "structure": {"cell": {"a": 7.703, "c": 4.424}, "sites": [["Ca", "3f", 0.4137, 0, 0], ["Ca", "3g", 0.7425, 0, 0.5], ["Pt", "1a", 0, 0, 0], ["P", "2d", "1/3", "2/3", 0.5]], "relaxed_in": "r²SCAN+rVV10", "starting_structure": "a calculated one from the Alexandria database"}, "values": {"mean_charges_e": {"Ca": 1.3, "Pt": -3.37, "P": -2.21}, "charges_of_unlike_sites_e": {"Ca1": 1.34, "Ca2": 1.26}, "mean_basin_volumes_Å3": {"Ca": 15.6, "Pt": 52.4, "P": 40.8}}, "ground_state": {"method": "r²SCAN+rVV10", "program": "our DFT code", "energy_above_hull_meV_per_atom": 70, "magnetic_order": "ferromagnetic", "kind_of_order_is_decided_in_this_method": false}, "notes_on_the_results": {"notes": ["The remaining notes are on the crystal's structure and ground state.", "The magnetic order is undecided, since a rougher run with opposed spins, which are slight within the atomic spheres, ended near or below parallel spins and wasn't followed up. DFT often gives a metal weak moments that the real one lacks, so this one's may not be real."]}, "run_times": {"this_property": ["Our DFT code, r²SCAN+rVV10 single point with Bader charges (9 atoms, 539 k-points, spin-polarised): 31 s on 16 vCPUs (AMD EPYC)."]}}